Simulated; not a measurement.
{"material": "amorphous Ti₀.₉Ta₀.₁O₂.₀₅ on 3C-SiC", "family": "amorphous insulators on silicon, germanium and other cubic channels", "design": {"channel": "3C-SiC", "host": "Ti", "guest": "Ta", "share": 0.1, "nitrogen": 0}, "what": "one periodic stack of amorphous Ti₀.₉Ta₀.₁O₂.₀₅ and 3C-SiC(001), with two interfaces", "formula": "Ta2Ti22C60O69Si70", "method": "A stack is periodic, with two abrupt interfaces on 3C-SiC(001), and has no native oxide, interlayer, hydrogen or fixed charge. Both of the channel's faces end in Si. The insulator has just enough extra anions to take the electrons of the faces' cut bonds. The insulator was melted and quenched between the faces by the learned potential PET-MAD, with every mass set to 25 u, under restraints that keep the channel whole, its back bonds free of anions, the anions apart and the film unpolarised. Then r²SCAN relaxed it for up to about eight steps at one k-point, with the channel's inner planes held, and lined up the two sides by the potentials at their atoms. The insulator's edges are medians over 6 cells of the glass alone, which PET-MAD quenched and r²SCAN relaxed. They are from PBE0 with 1/ε∞ of exact exchange, in one snapshot of PET-MAD's zero-point and 300 K vibrations. The channel's edges are HSE06's at r²SCAN's lattice, with the valence edge raised as spin–orbit coupling raises r²SCAN's. The code is our DFT code, but for the channel's lattice and spin–orbit shift and the glass's ε∞, which are VASP's.", "check_against_measurements": {"summary": "This method failed its check, against internal photoemission from one group on 12 channels and photoemission from seven groups on silicon. Between channels, a change in the insulator's conduction edge over the channel's valence edge was 0.68 eV off (root mean square), where 0.5 was allowed and predicting no change gives 0.70. A change of insulator was 0.69 eV off for electrons, against 0.64, and 0.87 for holes, against 0.92. Without silica, both were about twice as far off as predicting no change. Against internal photoemission, the conduction edges of insulators other than silica lay 0.5 eV too low on silicon, on average, and 0.5 eV too high on germanium. Barriers for holes were 0.7 eV too high on average, and Al₂O₃'s and HfO₂'s on silicon 0.9 to 2.3 eV too high. Nine of the alloy channels weren't compared, SiGe among them. The channel's gap, which the barrier for electrons subtracts, is unchecked, as are the density, the permittivity and the bonds.", "properties": {}}, "caveats": ["The potential feels no long-range field, and it sets where the ions near the interface end up, and so the interface's dipole. Melting eight pairs again in r²SCAN moved their mean barriers by up to 0.7 eV, and the standard errors leave that out.", "A stack has a gap if r²SCAN gives it over 0.3 eV at its one k-point. The others are averaged in, and the mean is unsound if they are the majority.", "By our own rule, a cell is partly crystallised if its cations' strongest Bragg peak is over half a perfect crystal's. Glassy ones have 0.15 to 0.4 of it, and some lie between.", "The hybrid's gaps of these glasses can miss those of real films by about 2 eV either way. Silica's is 9.9 eV against a measured 8.9 (Afanas'ev and Stesmans, 2000)."], "this_stack": {"electron_barrier_ev": 0.714, "hole_barrier_ev": 1.719, "r2scan_gap_at_one_k_point_ev": 1.983}, "mean_of_all_stacks": {"electron_barrier_ev": 0.853, "hole_barrier_ev": 1.579, "percent_with_a_gap": 100.0}, "partly_crystallised": false, "strongest_bragg_peak_of_the_cations": 0.43, "mean_atom_of_the_channel_faces": {"bonds_to_insulator_anions": 2.0, "bonds_to_insulator_cations": 0.0, "bonds_along_the_face": 0.0, "share_with_under_four_bonds": 0.0}, "largest_force_left_ev_angstrom": 0.125, "quench_ps": 14.1, "structure_from_learned_potential": {"lattice_angstrom": [[8.708, 4.354, 0.0], [-4.354, 8.708, 0.0], [0.0, 0.0, 29.732]], "sites_fractional": [["Si", 0.0193, 0.0279, 0.4488], ["Si", 0.3089, 0.1023, 0.4355], ["Si", 0.234, 0.4049, 0.4398], ["Si", 0.516, 0.5052, 0.4351], ["Si", 0.385, 0.7948, 0.436], ["Si", 0.6704, 0.8877, 0.4424], ["Si", 0.588, 0.1949, 0.4343], ["Si", 0.8699, 0.3018, 0.4422], ["Si", 0.8023, 0.6014, 0.4375], ["Si", 0.0952, 0.7017, 0.4386], ["C", 0.2555, 0.2538, 0.4014], ["C", 0.3477, 0.9487, 0.4006], ["C", 0.4493, 0.6499, 0.4005], ["C", 0.552, 0.3503, 0.3999], ["C", 0.6451, 0.0414, 0.4028], ["C", 0.7449, 0.7518, 0.4036], ["C", 0.8473, 0.4497, 0.4021], ["C", 0.9511, 0.1582, 0.407], ["C", 0.0444, 0.86, 0.4071], ["C", 0.1515, 0.5473, 0.4046], ["Si", 0.0996, 0.2037, 0.3673], ["Si", 0.1947, 0.9018, 0.3666], ["Si", 0.299, 0.5989, 0.3655], ["Si", 0.4017, 0.3013, 0.3643], ["Si", 0.4983, 0.997, 0.3649], ["Si", 0.5997, 0.701, 0.3653], ["Si", 0.7014, 0.4002, 0.3646], ["Si", 0.8006, 0.0976, 0.368], ["Si", 0.8974, 0.8049, 0.3682], ["Si", 0.0008, 0.4973, 0.3669], ["C", 0.15, 0.05, 0.3295], ["C", 0.45, 0.15, 0.3295], ["C", 0.35, 0.45, 0.3295], ["C", 0.65, 0.55, 0.3295], ["C", 0.55, 0.85, 0.3295], ["C", 0.85, 0.95, 0.3295], ["C", 0.75, 0.25, 0.3295], ["C", 0.05, 0.35, 0.3295], ["C", 0.95, 0.65, 0.3295], ["C", 0.25, 0.75, 0.3295], ["Si", 0.0, 0.0, 0.2929], ["Si", 0.3, 0.1, 0.2929], ["Si", 0.2, 0.4, 0.2929], ["Si", 0.5, 0.5, 0.2929], ["Si", 0.4, 0.8, 0.2929], ["Si", 0.7, 0.9, 0.2929], ["Si", 0.6, 0.2, 0.2929], ["Si", 0.9, 0.3, 0.2929], ["Si", 0.8, 0.6, 0.2929], ["Si", 0.1, 0.7, 0.2929], ["C", 0.25, 0.25, 0.2563], ["C", 0.35, 0.95, 0.2563], ["C", 0.45, 0.65, 0.2563], ["C", 0.55, 0.35, 0.2563], ["C", 0.65, 0.05, 0.2563], ["C", 0.75, 0.75, 0.2563], ["C", 0.85, 0.45, 0.2563], ["C", 0.95, 0.15, 0.2563], ["C", 0.05, 0.85, 0.2563], ["C", 0.15, 0.55, 0.2563], ["Si", 0.1, 0.2, 0.2197], ["Si", 0.2, 0.9, 0.2197], ["Si", 0.3, 0.6, 0.2197], ["Si", 0.4, 0.3, 0.2197], ["Si", 0.5, 1.0, 0.2197], ["Si", 0.6, 0.7, 0.2197], ["Si", 0.7, 0.4, 0.2197], ["Si", 0.8, 0.1, 0.2197], ["Si", 0.9, 0.8, 0.2197], ["Si", 1.0, 0.5, 0.2197], ["C", 0.15, 0.05, 0.1831], ["C", 0.45, 0.15, 0.1831], ["C", 0.35, 0.45, 0.1831], ["C", 0.65, 0.55, 0.1831], ["C", 0.55, 0.85, 0.1831], ["C", 0.85, 0.95, 0.1831], ["C", 0.75, 0.25, 0.1831], ["C", 0.05, 0.35, 0.1831], ["C", 0.95, 0.65, 0.1831], ["C", 0.25, 0.75, 0.1831], ["Si", 0.0, 0.0, 0.1464], ["Si", 0.3, 0.1, 0.1464], ["Si", 0.2, 0.4, 0.1464], ["Si", 0.5, 0.5, 0.1464], ["Si", 0.4, 0.8, 0.1464], ["Si", 0.7, 0.9, 0.1464], ["Si", 0.6, 0.2, 0.1464], ["Si", 0.9, 0.3, 0.1464], ["Si", 0.8, 0.6, 0.1464], ["Si", 0.1, 0.7, 0.1464], ["C", 0.25, 0.25, 0.1098], ["C", 0.35, 0.95, 0.1098], ["C", 0.45, 0.65, 0.1098], ["C", 0.55, 0.35, 0.1098], ["C", 0.65, 0.05, 0.1098], ["C", 0.75, 0.75, 0.1098], ["C", 0.85, 0.45, 0.1098], ["C", 0.95, 0.15, 0.1098], ["C", 0.05, 0.85, 0.1098], ["C", 0.15, 0.55, 0.1098], ["Si", 0.0995, 0.2023, 0.0742], ["Si", 0.1972, 0.903, 0.0742], ["Si", 0.2957, 0.602, 0.0726], ["Si", 0.4035, 0.2996, 0.0726], ["Si", 0.5021, 0.9998, 0.0743], ["Si", 0.5993, 0.6977, 0.0737], ["Si", 0.6964, 0.3969, 0.0715], ["Si", 0.798, 0.1007, 0.0736], ["Si", 0.9032, 0.7992, 0.0727], ["Si", 0.0038, 0.5026, 0.0713], ["C", 0.1489, 0.054, 0.0381], ["C", 0.4563, 0.1467, 0.0362], ["C", 0.3483, 0.4499, 0.0363], ["C", 0.6457, 0.5478, 0.0337], ["C", 0.5514, 0.8484, 0.0385], ["C", 0.8494, 0.9507, 0.0386], ["C", 0.7459, 0.2466, 0.0341], ["C", 0.0511, 0.3487, 0.0361], ["C", 0.9577, 0.6531, 0.032], ["C", 0.2445, 0.7576, 0.0365], ["Si", 0.9925, 0.0181, 0.0032], ["Si", 0.3029, 0.0945, 0.0031], ["Si", 0.206, 0.3768, 0.9992], ["Si", 0.4836, 0.5238, 0.9988], ["Si", 0.3957, 0.8168, 0.0044], ["Si", 0.7061, 0.8846, 0.003], ["Si", 0.6078, 0.1676, 0.9953], ["Si", 0.8982, 0.304, 0.0005], ["Si", 0.8025, 0.5969, 0.9997], ["Si", 0.1023, 0.7394, 0.9921], ["Ti", 0.8794, 0.3985, 0.547], ["O", 0.7507, 0.7429, 0.9747], ["O", 0.8611, 0.3706, 0.6178], ["O", 0.437, 0.6782, 0.976], ["O", 0.4234, 0.292, 0.701], ["O", 0.6609, 0.0186, 0.9744], ["Ti", 0.3949, 0.841, 0.7697], ["Ti", 0.8813, 0.997, 0.6383], ["O", 0.2292, 0.4867, 0.7252], ["O", 0.5895, 0.029, 0.5352], ["O", 0.3076, 0.2847, 0.7859], ["O", 0.7251, 0.2342, 0.4622], ["O", 0.0017, 0.6255, 0.7171], ["O", 0.3099, 0.5644, 0.5523], ["O", 0.39, 0.9984, 0.8], ["O", 0.8022, 0.6325, 0.7872], ["O", 0.7647, 0.2519, 0.5467], ["O", 0.2438, 0.7459, 0.4638], ["Ti", 0.2338, 0.3971, 0.5419], ["Ti", 0.0291, 0.2631, 0.6247], ["Ti", 0.2512, 0.3007, 0.7259], ["O", 0.5523, 0.8267, 0.6154], ["O", 0.3213, 0.6584, 0.7971], ["Ti", 0.6387, 0.6251, 0.7589], ["O", 0.0317, 0.8843, 0.974], ["Ti", 0.451, 0.3082, 0.9047], ["O", 0.8076, 0.5703, 0.5463], ["O", 0.0515, 0.535, 0.7971], ["O", 0.1796, 0.7151, 0.9436], ["Ti", 0.9002, 0.7176, 0.5677], ["Ti", 0.3045, 0.5865, 0.924], ["O", 0.426, 0.0795, 0.6285], ["O", 0.6568, 0.551, 0.4628], ["O", 0.0007, 0.1128, 0.5943], ["Ti", 0.2429, 0.7257, 0.5726], ["Ti", 0.0535, 0.7244, 0.6655], ["O", 0.1786, 0.0548, 0.4652], ["O", 0.3357, 0.8812, 0.5585], ["Ti", 0.908, 0.5118, 0.757], ["O", 0.6729, 0.2069, 0.7713], ["Ti", 0.3819, 0.2549, 0.6324], ["O", 0.026, 0.9048, 0.6666], ["O", 0.4236, 0.6585, 0.8801], ["O", 0.2937, 0.4441, 0.8781], ["Ti", 0.2895, 0.1354, 0.8236], ["Ti", 0.7048, 0.266, 0.6275], ["Ti", 0.1713, 0.6221, 0.7623], ["O", 0.3545, 0.1661, 0.8795], ["O", 0.9451, 0.07, 0.4965], ["Ti", 0.5871, 0.8429, 0.6761], ["O", 0.5709, 0.2397, 0.9485], ["O", 0.9474, 0.1589, 0.9749], ["O", 0.9224, 0.3772, 0.4873], ["O", 0.8459, 0.8999, 0.575], ["O", 0.5411, 0.391, 0.8612], ["O", 0.1703, 0.3485, 0.486], ["O", 0.5575, 0.7707, 0.7862], ["O", 0.1218, 0.0524, 0.8146], ["O", 0.7498, 0.9403, 0.6783], ["O", 0.6793, 0.235, 0.6887], ["O", 0.1695, 0.1234, 0.7269], ["O", 0.5162, 0.4831, 0.7775], ["O", 0.9474, 0.6529, 0.4632], ["Ta", 0.8303, 0.1793, 0.7321], ["O", 0.1841, 0.8205, 0.7483], ["O", 0.92, 0.1647, 0.6709], ["O", 0.5428, 0.3465, 0.6184], ["O", 0.1953, 0.2907, 0.6556], ["O", 0.4481, 0.1529, 0.4623], ["O", 0.3808, 0.4594, 0.4636], ["O", 0.7642, 0.9102, 0.4856], ["O", 0.3194, 0.2692, 0.573], ["O", 0.7263, 0.4533, 0.7309], ["Ti", 0.4158, 0.5265, 0.8385], ["O", 0.5209, 0.8388, 0.4642], ["O", 0.0724, 0.731, 0.5472], ["O", 0.3511, 0.9547, 0.9758], ["Ti", 0.4843, 0.9652, 0.5823], ["Ta", 0.7825, 0.0526, 0.5366], ["Ti", 0.5789, 0.3361, 0.7405], ["O", 0.9493, 0.3147, 0.7505], ["O", 0.9228, 0.6752, 0.6258], ["O", 0.2616, 0.2321, 0.9747], ["O", 0.172, 0.4758, 0.9589], ["Ti", 0.092, 0.9909, 0.7579], ["O", 0.6269, 0.681, 0.6996], ["O", 0.2094, 0.7017, 0.6328], ["O", 0.904, 0.015, 0.7531], ["O", 0.4489, 0.4586, 0.9495], ["O", 0.8482, 0.4493, 0.9742], ["O", 0.7216, 0.0884, 0.607], ["O", 0.4454, 0.8914, 0.7127], ["O", 0.0648, 0.3891, 0.5709]]}, "structure_after_r2scan": {"lattice_angstrom": [[8.708, 4.354, 0.0], [-4.354, 8.708, 0.0], [0.0, 0.0, 29.732]], "sites_fractional": [["Si", 0.0235, 0.0202, 0.4475], ["Si", 0.311, 0.1022, 0.4352], ["Si", 0.2364, 0.404, 0.4396], ["Si", 0.5164, 0.5055, 0.4352], ["Si", 0.3842, 0.7944, 0.4357], ["Si", 0.6674, 0.8856, 0.4406], ["Si", 0.5891, 0.1956, 0.4344], ["Si", 0.8714, 0.2976, 0.4409], ["Si", 0.8024, 0.6012, 0.4376], ["Si", 0.0961, 0.6998, 0.4386], ["C", 0.257, 0.2535, 0.4013], ["C", 0.3481, 0.9485, 0.4004], ["C", 0.4493, 0.6494, 0.4005], ["C", 0.5518, 0.3506, 0.4001], ["C", 0.6453, 0.0419, 0.4028], ["C", 0.7452, 0.7506, 0.4032], ["C", 0.8485, 0.4489, 0.4027], ["C", 0.9515, 0.154, 0.4071], ["C", 0.0455, 0.8576, 0.4068], ["C", 0.152, 0.5458, 0.4049], ["Si", 0.1004, 0.2029, 0.3673], ["Si", 0.1954, 0.9015, 0.3664], ["Si", 0.2994, 0.5984, 0.3656], ["Si", 0.4023, 0.3017, 0.3642], ["Si", 0.4984, 0.997, 0.3648], ["Si", 0.5993, 0.7005, 0.3651], ["Si", 0.7015, 0.4, 0.3649], ["Si", 0.8007, 0.0969, 0.3678], ["Si", 0.8979, 0.8039, 0.3679], ["Si", 0.0011, 0.4969, 0.367], ["C", 0.15, 0.05, 0.3295], ["C", 0.45, 0.15, 0.3295], ["C", 0.35, 0.45, 0.3295], ["C", 0.65, 0.55, 0.3295], ["C", 0.55, 0.85, 0.3295], ["C", 0.85, 0.95, 0.3295], ["C", 0.75, 0.25, 0.3295], ["C", 0.05, 0.35, 0.3295], ["C", 0.95, 0.65, 0.3295], ["C", 0.25, 0.75, 0.3295], ["Si", 0.0, 0.0, 0.2929], ["Si", 0.3, 0.1, 0.2929], ["Si", 0.2, 0.4, 0.2929], ["Si", 0.5, 0.5, 0.2929], ["Si", 0.4, 0.8, 0.2929], ["Si", 0.7, 0.9, 0.2929], ["Si", 0.6, 0.2, 0.2929], ["Si", 0.9, 0.3, 0.2929], ["Si", 0.8, 0.6, 0.2929], ["Si", 0.1, 0.7, 0.2929], ["C", 0.25, 0.25, 0.2563], ["C", 0.35, 0.95, 0.2563], ["C", 0.45, 0.65, 0.2563], ["C", 0.55, 0.35, 0.2563], ["C", 0.65, 0.05, 0.2563], ["C", 0.75, 0.75, 0.2563], ["C", 0.85, 0.45, 0.2563], ["C", 0.95, 0.15, 0.2563], ["C", 0.05, 0.85, 0.2563], ["C", 0.15, 0.55, 0.2563], ["Si", 0.1, 0.2, 0.2197], ["Si", 0.2, 0.9, 0.2197], ["Si", 0.3, 0.6, 0.2197], ["Si", 0.4, 0.3, 0.2197], ["Si", 0.5, 1.0, 0.2197], ["Si", 0.6, 0.7, 0.2197], ["Si", 0.7, 0.4, 0.2197], ["Si", 0.8, 0.1, 0.2197], ["Si", 0.9, 0.8, 0.2197], ["Si", 1.0, 0.5, 0.2197], ["C", 0.15, 0.05, 0.1831], ["C", 0.45, 0.15, 0.1831], ["C", 0.35, 0.45, 0.1831], ["C", 0.65, 0.55, 0.1831], ["C", 0.55, 0.85, 0.1831], ["C", 0.85, 0.95, 0.1831], ["C", 0.75, 0.25, 0.1831], ["C", 0.05, 0.35, 0.1831], ["C", 0.95, 0.65, 0.1831], ["C", 0.25, 0.75, 0.1831], ["Si", 0.0, 0.0, 0.1464], ["Si", 0.3, 0.1, 0.1464], ["Si", 0.2, 0.4, 0.1464], ["Si", 0.5, 0.5, 0.1464], ["Si", 0.4, 0.8, 0.1464], ["Si", 0.7, 0.9, 0.1464], ["Si", 0.6, 0.2, 0.1464], ["Si", 0.9, 0.3, 0.1464], ["Si", 0.8, 0.6, 0.1464], ["Si", 0.1, 0.7, 0.1464], ["C", 0.25, 0.25, 0.1098], ["C", 0.35, 0.95, 0.1098], ["C", 0.45, 0.65, 0.1098], ["C", 0.55, 0.35, 0.1098], ["C", 0.65, 0.05, 0.1098], ["C", 0.75, 0.75, 0.1098], ["C", 0.85, 0.45, 0.1098], ["C", 0.95, 0.15, 0.1098], ["C", 0.05, 0.85, 0.1098], ["C", 0.15, 0.55, 0.1098], ["Si", 0.0999, 0.202, 0.074], ["Si", 0.197, 0.9025, 0.0744], ["Si", 0.2957, 0.6014, 0.0728], ["Si", 0.4034, 0.2992, 0.0727], ["Si", 0.5026, 0.0002, 0.0741], ["Si", 0.5995, 0.698, 0.0739], ["Si", 0.6976, 0.3967, 0.0721], ["Si", 0.7987, 0.1, 0.0737], ["Si", 0.9035, 0.7993, 0.0725], ["Si", 0.0042, 0.5022, 0.0712], ["C", 0.1491, 0.0528, 0.0385], ["C", 0.4574, 0.1475, 0.036], ["C", 0.348, 0.4491, 0.0366], ["C", 0.6473, 0.5478, 0.0347], ["C", 0.5515, 0.8483, 0.0389], ["C", 0.8496, 0.9504, 0.0386], ["C", 0.748, 0.2466, 0.0352], ["C", 0.0525, 0.3489, 0.0359], ["C", 0.9584, 0.653, 0.0323], ["C", 0.2442, 0.7568, 0.0372], ["Si", 0.9934, 0.017, 0.0033], ["Si", 0.3035, 0.0927, 0.0039], ["Si", 0.2075, 0.3744, 0.9987], ["Si", 0.4865, 0.5221, 0.0012], ["Si", 0.3953, 0.8158, 0.0055], ["Si", 0.7053, 0.8852, 0.0032], ["Si", 0.6122, 0.1699, 0.9963], ["Si", 0.899, 0.3035, 0.0011], ["Si", 0.803, 0.5971, 0.0003], ["Si", 0.1029, 0.7388, 0.9929], ["Ti", 0.8983, 0.3595, 0.5466], ["O", 0.7498, 0.7425, 0.9757], ["O", 0.8874, 0.3323, 0.6184], ["O", 0.4352, 0.6744, 0.9783], ["O", 0.4533, 0.2822, 0.6912], ["O", 0.6591, 0.0195, 0.9751], ["Ti", 0.4163, 0.7933, 0.7786], ["Ti", 0.9206, 0.9785, 0.6404], ["O", 0.2394, 0.4288, 0.7353], ["O", 0.6024, 0.9786, 0.5466], ["O", 0.4065, 0.2154, 0.7709], ["O", 0.7254, 0.2379, 0.4621], ["O", 0.016, 0.5829, 0.7272], ["O", 0.3353, 0.5074, 0.5656], ["O", 0.4381, 0.9437, 0.811], ["O", 0.8172, 0.5549, 0.8017], ["O", 0.7864, 0.2085, 0.5484], ["O", 0.2436, 0.7458, 0.4638], ["Ti", 0.2546, 0.356, 0.5416], ["Ti", 0.0583, 0.2316, 0.6256], ["Ti", 0.2873, 0.2566, 0.7209], ["O", 0.6072, 0.7969, 0.6301], ["O", 0.3319, 0.6221, 0.8034], ["Ti", 0.674, 0.579, 0.7648], ["O", 0.0334, 0.8831, 0.9744], ["Ti", 0.4926, 0.3277, 0.9029], ["O", 0.8246, 0.5312, 0.5486], ["O", 0.0745, 0.4899, 0.805], ["O", 0.1794, 0.7083, 0.9447], ["Ti", 0.9167, 0.6727, 0.5732], ["Ti", 0.3115, 0.5836, 0.9263], ["O", 0.4567, 0.0476, 0.6333], ["O", 0.6571, 0.5515, 0.4631], ["O", 0.039, 0.0701, 0.5989], ["Ti", 0.2564, 0.6611, 0.5872], ["Ti", 0.0427, 0.6673, 0.6716], ["O", 0.1804, 0.0556, 0.4646], ["O", 0.3594, 0.8114, 0.5781], ["Ti", 0.9264, 0.4497, 0.7657], ["O", 0.6884, 0.1608, 0.7692], ["Ti", 0.4101, 0.2233, 0.6265], ["O", 0.0296, 0.85, 0.6681], ["O", 0.4344, 0.685, 0.8885], ["O", 0.3388, 0.4506, 0.8778], ["Ti", 0.3629, 0.1101, 0.8212], ["Ti", 0.7287, 0.2324, 0.627], ["Ti", 0.1841, 0.5768, 0.7689], ["O", 0.4216, 0.1773, 0.8732], ["O", 0.9533, 0.0392, 0.4975], ["Ti", 0.6398, 0.8268, 0.69], ["O", 0.5942, 0.251, 0.9496], ["O", 0.9474, 0.1582, 0.9757], ["O", 0.9362, 0.3545, 0.4874], ["O", 0.8748, 0.8592, 0.5739], ["O", 0.5957, 0.4304, 0.8668], ["O", 0.1791, 0.3412, 0.4861], ["O", 0.5685, 0.6976, 0.8028], ["O", 0.1837, 0.0578, 0.8172], ["O", 0.7797, 0.956, 0.693], ["O", 0.7083, 0.2167, 0.6874], ["O", 0.2012, 0.0848, 0.7254], ["O", 0.5314, 0.4501, 0.7714], ["O", 0.9484, 0.6509, 0.4639], ["Ta", 0.8426, 0.121, 0.7333], ["O", 0.2105, 0.795, 0.7601], ["O", 0.9618, 0.1366, 0.6742], ["O", 0.5689, 0.3088, 0.6101], ["O", 0.2249, 0.2627, 0.6541], ["O", 0.4501, 0.1519, 0.4628], ["O", 0.3819, 0.4609, 0.4644], ["O", 0.7588, 0.9005, 0.4849], ["O", 0.3322, 0.2143, 0.5692], ["O", 0.751, 0.4223, 0.7334], ["Ti", 0.4704, 0.5641, 0.8462], ["O", 0.5196, 0.839, 0.4637], ["O", 0.094, 0.6704, 0.5568], ["O", 0.3508, 0.9526, 0.9766], ["Ti", 0.5095, 0.911, 0.5941], ["Ta", 0.7977, 0.0088, 0.5384], ["Ti", 0.5885, 0.299, 0.7394], ["O", 0.9584, 0.2635, 0.7547], ["O", 0.9143, 0.6207, 0.6313], ["O", 0.261, 0.2282, 0.9754], ["O", 0.1798, 0.4669, 0.9562], ["Ti", 0.1303, 0.9704, 0.7661], ["O", 0.7187, 0.6827, 0.7141], ["O", 0.2076, 0.6315, 0.6461], ["O", 0.9435, 0.9808, 0.7631], ["O", 0.4586, 0.4579, 0.9515], ["O", 0.8488, 0.4493, 0.9754], ["O", 0.7594, 0.0488, 0.6115], ["O", 0.4827, 0.8372, 0.7231], ["O", 0.0844, 0.3471, 0.5701]]}, "definitions": "The barrier for holes is the channel's valence edge less the insulator's, and that for electrons is the insulator's conduction edge less the channel's. By our own rule, the glass's valence edge passes over one filled level for every 20 anions, which in oxides usually puts it 0.2 to 0.7 eV under the highest, and with nitrogen can put it further. Its conduction edge passes over up to as many empty levels that are spread over fewer than ten atoms.", "run_times": ["r²SCAN and HSE06 on the channel's crystal in our DFT code (8 atoms): 9 s on 16 vCPUs (AMD EPYC).", "melt, quench and vibrations of the glass with PET-MAD, 6 runs (107 atoms): 2,342 to 2,543 s each on 4 vCPUs (AMD EPYC).", "r²SCAN relaxation of the glass in our DFT code, 6 runs (107 atoms): 296 to 766 s each on 16 vCPUs (AMD EPYC).", "levels of the glass in our DFT code, once with HSE06 and twice with dielectric-dependent PBE0, 6 runs (107 atoms): 340 to 568 s each on 16 vCPUs (AMD EPYC, Intel Xeon).", "melt and quench of the insulator on the channel with PET-MAD, 10 runs (223 atoms): 997 to 1,566 s each on 16 vCPUs (AMD EPYC).", "r²SCAN relaxation of the stack in our DFT code, 10 runs (223 atoms): 103 to 245 s each on 16 vCPUs (AMD EPYC, Intel Xeon)."]}